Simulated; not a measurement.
{"formula": "InGa7N8", "space_group": "Cm", "property": "point defect", "of": {"defect": "interstitial H"}, "method": {"name": "r²SCAN supercell at one k-point, searched from several starting structures in PBEsol, corrected for its size, and set against HSE06's band edges", "program": "VASP 6.6.1, with our DFT code for the band edges and the permittivity, and pydefect 0.10.1 for the correction", "known_error": "Hydrogen's levels were 0.07 eV from measured ones on average in eight semiconductors; formation energies were 0.5 eV off for Schottky and Frenkel pairs, nearly all in halides, and a like calculation of neutral oxygen vacancies was 0.8 eV off."}, "notes": ["Charges from +1 to −1 were calculated, in a supercell of 64 atoms whose images lie 10.0 Å apart. There, at one mean-value k-point, away from Γ, VASP relaxed eleven defect structures with PBEsol, and then, with r²SCAN, the best at each charge that the defect held. A relaxation stops, often at its first step in the second functional, once it is predicted to gain under 4 meV more in the first or 8 meV in the second, and that gain is counted. One that runs out of steps may have up to 50 meV left. The size correction (after Kumagai and Oba) uses a static permittivity of 10.0 to 11.0 by axis.", "H₂ is taken as no richer than at 1000 K and 1 bar, and all else is at 0 K.", "Only its likeliest places were calculated, so a lower one may have been missed. Only the nearest neighbours are listed, so longer bonds may be left out. HSE06 often makes so wide a gap too narrow, by a few tenths of an eV or, in the widest, by over 2 eV, so levels may lie further from one edge or both than is given, and one just inside the true gap may be missed. The edges' error also passes into the formation energies of charged states, and of those with a shallow or localised carrier.", "The remaining notes are on the crystal's structure and ground state.", "The gap in r²SCAN is typically 20 to 30% too narrow, by our tests."], "structure": {"cell": {"a": 10.509, "b": 6.455, "c": 7.669, "beta": 133.15}, "sites": [["In", "2a", 0, 0, 0], ["Ga", "2a", 0.0865, 0, 0.6668], ["Ga", "2a", 0.501, 0, 0.0054], ["Ga", "2a", 0.578, 0, 0.6665], ["Ga", "4b", 0.2498, 0.2524, 0.5026], ["Ga", "4b", 0.3363, 0.2496, 0.1729], ["N", "2a", 0.2018, 0, 0.0009], ["N", "2a", 0.2747, 0, 0.6686], ["N", "2a", 0.69, 0, 0.0039], ["N", "2a", 0.7544, 0, 0.6489], ["N", "4b", 0.0246, 0.2636, 0.1807], ["N", "4b", 0.4376, 0.2522, 0.5038]], "relaxed_in": "r²SCAN", "starting_structure": "an ordered model of a disordered alloy, made by putting other elements into a structure from the Materials Project or the Crystallography Open Database and relaxing it with the learned potential PET-OMat"}, "values": {"host_band_gap_eV": 2.69, "stable_charges": [1, -1], "transition_levels": [{"charges": "+1/-1", "above_valence_band_eV": 2.52, "below_conduction_band_eV": 0.17}], "formation_energy_with_fermi_level_at_valence_band_top_eV": {"+1": 0.18, "-1": 5.22}, "formation_energy_with_fermi_level_in_mid_gap_eV": 1.52, "growth_for_these_energies": {"favours_the_defect": "most", "chemical_potentials_from_elements_at_0_K_eV": {"H": -0.71}, "in_equilibrium_with": ["H₂ gas at 1000 K and 1 bar"]}}, "ground_state": {"method": "r²SCAN", "program": "our DFT code", "energy_above_hull_meV_per_atom": 30, "magnetic_order": "none"}, "notes_on_the_results": {"notes": ["Aligned by the mean electrostatic potential, HSE06's valence-band top lies 0.55 eV below r²SCAN's, and its conduction-band bottom 0.28 eV above r²SCAN's, whose gap is 1.87 eV with the supercell's settings. Unless it is said below, a deep level stays put while those edges move, so its depth changes by that edge's shift.", "The level (+1/−1) takes more than one electron at once (negative U), and there the charge 0 lies 0.15 eV higher by a hydrogen-like estimate.", "At a charge of +1, it has 1 N at 1.04 Å. At a charge of −1, it has 2 Ga at 1.83 Å and 1 In at 1.95 Å."]}, "run_times": {"this_property": ["Our DFT code, r²SCAN single point (16 atoms, 45 k-points): 10 s on 4 vCPUs (AMD EPYC).", "Our DFT code, HSE06 single point (16 atoms, 45 k-points): 62 s on 16 vCPUs (AMD EPYC).", "Our DFT code, r²SCAN single point with band energies (16 atoms, 100 k-points, bands at 4 k-points): 15 s on 4 vCPUs (AMD EPYC).", "Our DFT code, r²SCAN DFPT Γ-point phonons, permittivity and Born charges with their ground state (16 atoms, 96 k-points, 336-point k-mesh for the density and further k-points of its own for the field's response): 2.1 min on 16 vCPUs (AMD EPYC).", "pydefect, finite-size charge corrections, 11 runs: 2 to 3 s each on 4 vCPUs, summing to 28 s.", "Its runs, timed or not, include those on the perfect crystal, and any on an element, but not those behind its hull of competing phases."]}}